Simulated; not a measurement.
{"formula": "Pd9Au2Bi", "space_group": "P4/mmm", "property": "orbital make-up of the electronic states", "method": {"name": "r²SCAN, with Löwdin's projections of the states", "program": "our DFT code", "known_error": "In our tests on 61 crystals, our DFT code and VASP agreed within 0.05 eV on a centre and 1 point on a share nine times in ten, but another choice of orbitals often changes a share by 10 to 60% of itself, and typically moves a centre by 0.1 eV, or by 0.3 for an early metal's d and 0.7 for a metal's p."}, "notes": ["Our DFT code projects the states on free atoms' orbitals, made orthogonal by Löwdin's method, and our own script averages over energy, so counts and shares are approximate.", "A shell's centre is the mean energy of the middle 80% of its filled states, over all its element's atoms, and its marks are the means around their 10% and 90% points. Its count includes its share of the bonds, so a formally empty shell has one too.", "Energies are from the Fermi level, and states are counted down to −12 eV, or −17 for Bi 6s and Bi 6p. A shell may have gaps between its marks, so its centre is a mean and needn't be a level. Weight in a distant band can pull a mark far out, and the centre too.", "Densities of states are of both spins, and are converged to about 5%, except beside narrow peaks and in dips. Those at the Fermi level are averaged over about 0.1 eV, so beside a steep edge they take in its tail.", "The rest of the states lies in shells that aren't named, such as most elements' outer s, or in no orbital, as between the atoms. Most metals' empty p shells aren't projected on, so their neighbours' counts and shares take in part of that weight.", "These states are calculated without spin–orbit coupling, which would split Au 5d and Bi 6p."], "values": {"filled_shells": {"Pd 4d": {"electrons_per_atom": 9.3, "centre_eV": -2.36, "lower_mark_eV": -4.6, "upper_mark_eV": -0.6}, "Au 5d": {"electrons_per_atom": 9.7, "centre_eV": -3.99, "lower_mark_eV": -5.3, "upper_mark_eV": -1.2}, "Bi 6s": {"electrons_per_atom": 1.7, "centre_eV": -11.34, "lower_mark_eV": -12.6, "upper_mark_eV": -2.5}, "Bi 6p": {"electrons_per_atom": 2.9, "centre_eV": -4.6, "lower_mark_eV": -6.2, "upper_mark_eV": -1.6}}, "states_at_the_fermi_level_per_eV_per_atom": 0.75, "mean_states_per_eV_per_atom_in_ranges_from_the_fermi_level": {"−1.5 to 0 eV": 1.66, "−0.3 to 0 eV": 1.13, "0 to 0.3 eV": 0.57, "0 to 1.5 eV": 0.36}, "shares_at_the_fermi_level_percent": {"Pd 4d": 89, "Bi 6p": 3, "Au 5d": 3, "the rest": 6}, "states_at_the_fermi_level_per_eV_per_atom_of_its_element": {"Pd 4d": 0.89, "Au 5d": 0.11, "Bi 6s": 0.036, "Bi 6p": 0.23}}, "structure": {"cell": {"a": 4.06, "c": 11.695}, "sites": [["Pd", "1a", 0, 0, 0], ["Pd", "2e", 0, 0.5, 0.5], ["Pd", "2g", 0, 0, 0.3359], ["Pd", "4i", 0, 0.5, 0.172], ["Au", "2h", 0.5, 0.5, 0.3382], ["Bi", "1c", 0.5, 0.5, 0]], "relaxed_in": "r²SCAN", "starting_structure": "a calculated one from the Alexandria database"}, "ground_state": {"method": "r²SCAN", "program": "our DFT code", "energy_above_hull_meV_per_atom": 14, "magnetic_order": "none"}, "notes_on_the_results": {"notes": ["Within 1.5 eV of the Fermi level the density of states, per eV and atom and averaged over about 0.1 eV, is highest (1.99) at −0.50 eV. Within 1.5 eV of the Fermi level it is lowest (0.21) at +1.20 eV."]}, "run_times": {"this_property": ["Our DFT code, r²SCAN single point with density of states (12 atoms, 243 k-points, 1,536-point k-mesh for the density of states): 45 s on 16 vCPUs (Intel Xeon)."]}}